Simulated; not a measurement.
{"formula": "K3SrMn2Cl9", "space_group": "P-3m1", "property": "magnetic ground state among collinear orders", "method": {"name": "r²SCAN+U+rVV10 (U = 1.7 eV on Mn)", "program": "dft", "known_error": "On oxides and halides with a U in our tests, it told rightly whether a magnet has a net moment or is an antiferromagnet in 158 of 184, missed measured ordered moments by 0.3 μB on average, and gave an order to 10 of 11 that really have none. Its competing phases and elements may have used any of our builds. Put on one zero, their energies agreed within 0.13 meV per atom in nine of ten, but about one magnetic run in fifty ended in another state."}, "notes": ["The moments are spins alone, and a site's is that within a sphere whose radius is about 0.4 of its atom's shortest bond.", "In our tests on five chlorides and bromides, the gap in r²SCAN with a U was up to 1.5 eV too narrow."], "caution": "Some of these results are doubtful; see the notes after them.", "values": {"magnetic_order": "antiferromagnetic", "kind_of_order_is_decided_in_this_method": true, "net_moment_μB_per_formula_unit": 0.0, "site_moments_μB": {"Mn": [4.43, -4.43]}, "list_of_orders": [{"order": "the ground state's order (spins opposed in all of the Mn–Mn pairs at 5.13 Å and all at 7.66 Å)", "energy_meV_per_magnetic_atom": -18.1}, {"order": "spins opposed in all of the Mn–Mn pairs at 5.13 Å and none at 7.66 Å", "energy_meV_per_magnetic_atom": -17.8}, {"order": "spins opposed in 2/3 of the Mn–Mn pairs at 5.13 Å and 1/3 at 7.66 Å", "energy_meV_per_magnetic_atom": -12.8}, {"order": "spins opposed in 2/3 of the Mn–Mn pairs at 5.13 Å and 2/3 at 7.66 Å", "energy_meV_per_magnetic_atom": -12.6}, {"order": "parallel spins", "energy_meV_per_magnetic_atom": 0}]}, "structure": {"cell": {"a": 7.21, "c": 9.399}, "sites": [["K", "1a", 0, 0, 0], ["K", "2d", "1/3", "2/3", 0.2714], ["Sr", "1b", 0, 0, 0.5], ["Mn", "2d", "1/3", "2/3", 0.8421], ["Cl", "3e", 0.5, 0, 0], ["Cl", "6i", 0.1701, 0.8299, 0.6942]], "relaxed_in": "r²SCAN+U+rVV10 (U = 1.7 eV on Mn)", "starting_structure": "a calculated one from the Alexandria database"}, "ground_state": {"method": "r²SCAN+U+rVV10", "program": "dft", "energy_above_hull_meV_per_atom": 70}, "notes_on_the_results": {"notes": ["By their coarse meshes of k-points, the list's energies can be several meV off.", "Spins are opposed in all of the Mn–Mn pairs at 5.11 Å and in none at 7.21 Å. The spins form alternating (001) layers, 3.0 to 6.4 Å apart. The pairs that Cl bridges at over 140° are Mn–Cl–Mn at 5.11 Å (180°), all opposed.", "This is the lowest state found from eight collinear starts. The list's distances and energies, per Mn, are from rougher runs with fewer k-points, on the structure relaxed from parallel spins. With the two compared states relaxed and with the full k-points, this state lies 18.3 meV per Mn below parallel spins. The list leaves out further states, from −6.9 up."]}}